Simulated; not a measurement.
{"formula": "YMgIr4", "space_group": "F-43m", "property": "optical response and colour of a metal", "method": {"name": "r²SCAN", "program": "dft", "known_error": "In our tests on 21 metals, its reflectance near 633 nm missed the measured one by 4 percentage points in the median, but by 19 to 28 in copper, TiN and AuAl₂, and in an earlier test by 38 in VN."}, "notes": ["The spectrum is that of independent particles, without local fields or spin–orbit coupling. The free electrons' damping isn't calculated, but taken as 0.1 eV. The transitions between bands are smeared by 0.1 eV, and their lifetimes, which would smooth peaks and dips, are left out.", "A reflectance is a flat surface's at normal incidence, and the colour is that of its mirror reflection in daylight. They and ε are means over polarisations. The film is free-standing and has that mean ε, and the sunlight is AM1.5G. The sphere is far smaller than the wavelength, and a value for a range is a mean over photon energy. The dip is the lowest clear local minimum from 390 to 750 nm, and its place is only rough.", "The lowest plasmon is taken as the first energy at which ε₁ rises through zero with an ε₂ under 2, or under 5 if that zero is sharp. The strongest peak of energy loss can lie far higher. Over 8 eV ε₁ often grazes zero, so the plasmon can be many eV wide, and another zero could have counted. Its energy hasn't been tested against measurement."], "values": {"unscreened_plasma_energy_of_free_electrons_eV": 3.5, "lowest_plasmon_eV": 9.85, "interband_onset_eV": null, "reflectance_percent": {"450 nm": 78, "550 nm": 67, "633 nm": 70, "650 nm": 69}, "permittivity_at_633_nm": {"ε1": -12, "ε2": 44}, "dip_in_reflectance": {"wavelength_nm": 740, "reflectance_percent": 62}, "interband_ε2": {"0.5 eV": 79, "0.75 eV": 81, "1 eV": 56, "1.25 eV": 45, "1.5 eV": 40, "2 eV": 39, "3 eV": 7.5, "5 eV": 7.1}, "plasmonic_quality_−ε1/ε2_at_633_nm": 0.28, "colour_CIELAB": {"L*": 87, "a*": 2, "b*": -7, "C*": 7}, "sunlight_absorbed_by_an_opaque_piece_percent": 32, "daylight_through_a_10_nm_film_percent": 10, "absorption_of_a_small_sphere_in_water_um2_per_um3": {"400 to 700 nm": 10, "700 to 1350 nm": 3.2}, "mean_interband_ε2_from_800_to_2500_nm": 61}, "structure": {"cell": {"a": 7.435}, "sites": [["Y", "4a", 0, 0, 0], ["Mg", "4c", 0.25, 0.25, 0.25], ["Ir", "16e", 0.6246, 0.6246, 0.6246]], "relaxed_in": "r²SCAN", "starting_structure": "a calculated one from the Alexandria database"}, "ground_state": {"method": "r²SCAN", "program": "dft", "energy_above_hull_meV_per_atom": 16, "magnetic_order": "none"}, "notes_on_the_results": {"notes": ["The mean ε₁ first rises through zero at 0.41 eV, but with an ε₂ of 93 that is too damped to count as a plasmon. The lowest zero that is sharp, or has little loss, is the plasmon at 9.85 eV.", "Up to 8 eV, the mean ε₂ of the transitions between bands has local peaks of 11 at 4.1 eV and 6.7 at 6.5 eV. It is already over 1 at 0.3 eV, the lowest energy that is looked at, so no onset is given. A clear window, in which it stays under 1 just above the plasmon, is looked for only where the plasmon lies under 5 eV.", "Between 0.5 and 5 eV, a small sphere of it in water absorbs with its most prominent peak at 3.30 eV, where its cross-section for each volume is 47 μm² per μm³ and ε is −4.1 + 7.4i. By 5 eV that cross-section has risen further, to 74. The sphere's plasmon needs ε₁ near −3.5 and a small ε₂."]}, "run_times": {"this_property": ["r²SCAN single point with independent-particle optics (6 atoms, 8×8×8 k-mesh, 102 bands, k·p interpolation between the k-points): 33 s on 4 vCPUs (AMD EPYC)."]}}